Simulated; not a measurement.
{"material": "amorphous SiO₂/largely crystalline HfO₂ with an oxide layer of 50% Bi and 50% La", "family": "dipole layers between amorphous silica and largely crystalline hafnia", "design": {"dopant": "La", "codopant": "Bi", "share": 50}, "added_cations_1e14_per_cm2": {"Bi": 3.63, "La": 3.63}, "method": "Learned potentials made this structure. NEP89 quenched the two films, and PET-MAD relaxed them, and then, with every mass set to 25 u, melted the middle of the stack at 5000 K, held it at 3200 K for 4.5 ps, cooled it to 1400 K in 9 ps and then to 100 K, and relaxed it. r²SCAN at 500 eV (PAW, Γ point, dipole correction) then relaxed it for up to 12 steps, towards 0.12 eV/Å. Atoms tagged 0 stayed where the potentials put them, and those tagged 2 moved as one body. The undoped stacks' and crystalline oxides' values were calculated beforehand in the DFT code, with the same PAW files. A threshold shift is the vacuum step of a blank, which is the same stack with a layer of HfO₂, less this stack's.", "check_against_measurements": "This method missed its check: for six elements, differences between mean shifts were 0.32 V off, where 0.25 was allowed and predicting no change gives 0.44. That supports a large change's direction, and not its size. The other quantities are unchecked. No measured shift was compared for Bi.", "limits": "There is no silicon channel, gate metal or fixed charge, and the layer was put at the interface by hand. The potentials have no explicit long-range electrostatics. PET-MAD's energies favour large dipoles more than r²SCAN's do, so it probably exaggerates differences between layers. The slab's free faces can set its gap. The melt's height is fixed by an assumed volume for each oxide, which the added thickness mostly repeats.", "note": "This is one small glass. Its step scatters from glass to glass by 0.6 to 1.2 V, depending on the layer, so only the mean of many is a prediction. A state's shares are as the DFT code divides it among the atoms, and another division would give other shares.", "zero_of_the_shifts": "The blank only adds HfO₂ to HfO₂, which should shift nothing, yet its vacuum step lies 0.26 ± 0.05 V from that of the stack with no layer, for an unknown cause. So the zero of these shifts is unsure by about that much, and those from the blank were mostly more negative than the measured ones.", "threshold_shift_of_all_cells_V": {"mean": -0.727, "standard_error": 0.077, "cells": 128, "mean_from_the_stack_with_no_layer": -0.463}, "r2SCAN": {"vacuum_step_hafnia_less_silica_eV": -0.132, "slab_gap_eV": 3.459, "highest_filled_state_shares": {"Si": 0.0, "O": 0.96, "Hf": 0.04, "Bi": 0.0, "La": 0.0}, "lowest_empty_state_shares": {"Si": 0.01, "O": 0.43, "Hf": 0.06, "Bi": 0.48, "La": 0.01}, "threshold_shift_V": -1.701, "largest_force_left_eV_per_angstrom": 0.065, "dopants": {"Bi": {"effective_coordination_number": 3.6, "oxygen_bond_angstrom": 2.203, "share_of_its_oxygens_on_Si": 0.53, "share_of_its_oxygens_on_Hf": 0.6}, "La": {"effective_coordination_number": 4.97, "oxygen_bond_angstrom": 2.408, "share_of_its_oxygens_on_Si": 0.67, "share_of_its_oxygens_on_Hf": 0.43}}, "Si_O_Si_bridges": 38, "oxygens_on_one_Si": 20, "O_O_bonds": 0}, "structure_from_the_learned_potentials": {"cell_angstrom": [10.5, 10.5, 30.0], "elements": "Si O O O O Si O Si O O O O O O O O Si O O O O Si Si O Si Si Si Si O O O O O O O O O Si O O O Si Si O O O Si O Si Si Si Si O O Si O O O O O O O Si Si O O Si Si O Si O O Hf O O O Hf O O Hf O Hf Hf Hf O O O Hf Hf Hf O O O O O O O O O O O Hf O Hf Hf O O O Hf Hf O Hf O Hf O O O O O Hf Hf O O O O O Hf O O O O Hf Hf O Hf O O O O O O O Hf Hf Bi O La O Bi O O O La Bi Bi O O La O O O La O O", "tags": "11111001100110100000000001110111011111111100100110011011011010110000000121211111112121121212121212212222112111111121222221222111221221112222122211111111111111111111", "positions_angstrom": [[2.65, 9.914, 11.196], [5.423, 6.834, 11.962], [7.612, 7.971, 14.742], [2.561, 8.272, 11.201], [4.13, 2.14, 13.312], [8.188, 0.898, 6.985], [1.486, 5.811, 5.336], [3.74, 0.622, 13.791], [0.084, 7.207, 11.308], [5.612, 6.841, 7.333], [10.018, 4.666, 8.596], [8.773, 3.05, 11.168], [10.13, 8.037, 15.847], [2.063, 1.444, 7.956], [8.899, 9.1, 10.351], [3.98, 1.221, 6.008], [5.26, 0.381, 6.578], [0.76, 6.857, 7.652], [5.217, 0.581, 8.179], [10.128, 4.132, 6.089], [8.543, 2.496, 7.312], [6.962, 6.324, 8.131], [1.515, 7.2, 6.245], [6.756, 0.891, 6.173], [4.861, 9.972, 9.287], [1.676, 6.893, 11.144], [10.05, 2.106, 11.006], [8.794, 7.16, 15.449], [9.312, 0.175, 6.011], [1.456, 6.204, 15.697], [6.579, 5.758, 9.655], [2.237, 6.071, 12.395], [3.102, 7.544, 6.459], [9.839, 0.77, 11.876], [3.195, 0.624, 15.31], [4.021, 10.474, 10.547], [6.276, 9.435, 9.899], [8.907, 6.0, 18.207], [1.506, 10.411, 10.202], [10.37, 1.681, 9.452], [6.956, 4.695, 12.198], [9.319, 0.029, 13.222], [1.259, 4.335, 6.05], [4.125, 8.691, 8.594], [1.694, 5.871, 9.86], [7.865, 5.227, 7.266], [2.407, 1.551, 6.326], [1.106, 7.794, 17.999], [1.154, 7.626, 16.406], [0.943, 5.465, 8.473], [9.067, 4.085, 7.344], [7.73, 9.165, 9.248], [7.726, 0.361, 13.539], [0.387, 9.993, 7.875], [9.207, 8.07, 11.53], [9.194, 7.259, 19.212], [1.448, 0.438, 5.63], [9.4, 8.908, 12.871], [1.478, 4.086, 14.043], [7.754, 7.709, 8.564], [0.804, 3.061, 11.559], [8.077, 10.421, 8.33], [6.654, 6.029, 11.312], [2.279, 4.91, 15.213], [0.643, 8.482, 5.693], [5.111, 9.277, 6.254], [0.287, 9.986, 6.252], [4.492, 8.036, 7.137], [2.027, 2.975, 5.592], [0.948, 0.635, 8.876], [1.867, 4.512, 7.553], [5.582, 0.147, 16.619], [8.413, 9.705, 23.125], [4.401, 0.722, 19.063], [4.532, 9.698, 24.612], [6.983, 8.594, 18.407], [9.352, 0.914, 20.299], [9.137, 0.202, 18.454], [0.472, 2.053, 19.516], [3.426, 4.365, 20.168], [7.84, 4.899, 18.753], [4.297, 8.107, 20.483], [0.578, 0.944, 24.222], [8.912, 3.939, 15.804], [7.298, 0.956, 22.842], [7.956, 6.175, 21.13], [7.156, 1.104, 19.674], [5.829, 0.951, 24.236], [6.6, 9.685, 14.988], [3.17, 6.189, 23.131], [3.108, 9.721, 20.93], [1.723, 9.691, 24.65], [5.614, 3.26, 20.402], [4.532, 6.193, 24.613], [3.348, 6.298, 20.965], [1.724, 6.188, 24.65], [2.634, 10.43, 12.727], [6.977, 6.205, 24.664], [1.727, 2.69, 24.649], [4.382, 4.822, 18.386], [4.582, 4.448, 22.648], [0.58, 7.942, 24.227], [4.578, 0.946, 22.65], [0.579, 4.441, 24.226], [2.281, 0.862, 19.746], [2.784, 2.696, 18.598], [4.535, 2.7, 24.605], [8.062, 10.358, 16.184], [3.672, 9.782, 16.852], [7.43, 8.032, 20.394], [10.116, 2.646, 16.769], [5.406, 1.14, 20.642], [4.064, 8.316, 18.392], [0.912, 3.555, 18.208], [9.825, 0.956, 22.638], [8.564, 9.615, 21.008], [9.829, 7.95, 22.643], [4.582, 7.941, 22.653], [9.782, 9.705, 24.596], [5.829, 4.451, 24.238], [8.415, 6.204, 23.131], [8.141, 6.582, 16.864], [7.3, 7.953, 22.845], [6.978, 2.702, 24.658], [6.975, 9.702, 24.655], [2.264, 8.64, 15.805], [7.29, 4.31, 20.568], [5.807, 6.82, 19.883], [2.051, 0.941, 22.834], [9.783, 6.199, 24.604], [8.504, 2.805, 20.992], [8.413, 2.705, 23.127], [3.168, 9.692, 23.133], [5.856, 9.407, 20.778], [7.164, 10.488, 17.973], [9.038, 3.236, 13.987], [9.827, 4.453, 22.642], [2.056, 7.94, 22.841], [7.3, 4.458, 22.847], [2.052, 4.441, 22.836], [2.14, 0.114, 17.876], [9.786, 2.701, 24.598], [5.831, 7.948, 24.24], [3.168, 2.693, 23.128], [5.559, 6.935, 17.639], [2.307, 3.923, 16.52], [9.589, 4.786, 12.438], [1.586, 4.791, 19.588], [4.235, 3.128, 17.152], [7.047, 3.431, 15.685], [9.198, 5.776, 14.7], [3.764, 5.29, 14.704], [0.013, 0.242, 16.552], [0.637, 8.005, 20.094], [2.692, 3.735, 12.377], [3.193, 2.449, 21.014], [5.038, 10.125, 13.683], [6.822, 2.704, 13.463], [5.029, 8.303, 15.708], [10.327, 0.333, 14.393], [0.595, 10.13, 20.206], [4.058, 7.432, 13.667], [8.115, 6.861, 11.574], [10.096, 5.11, 17.572]]}, "structure_after_r2SCAN": {"cell_angstrom": [10.5, 10.5, 30.0], "elements": "Si O O O O Si O Si O O O O O O O O Si O O O O Si Si O Si Si Si Si O O O O O O O O O Si O O O Si Si O O O Si O Si Si Si Si O O Si O O O O O O O Si Si O O Si Si O Si O O Hf O O O Hf O O Hf O Hf Hf Hf O O O Hf Hf Hf O O O O O O O O O O O Hf O Hf Hf O O O Hf Hf O Hf O Hf O O O O O Hf Hf O O O O O Hf O O O O Hf Hf O Hf O O O O O O O Hf Hf Bi O La O Bi O O O La Bi Bi O O La O O O La O O", "tags": "11111001100110100000000001110111011111111100100110011011011010110000000121211111112121121212121212212222112111111121222221222111221221112222122211111111111111111111", "positions_angstrom": [[2.618, 9.856, 11.184], [5.307, 6.764, 11.884], [7.548, 7.726, 14.617], [2.459, 8.226, 11.127], [3.935, 2.077, 13.263], [8.188, 0.898, 6.985], [1.486, 5.811, 5.336], [3.663, 0.544, 13.774], [-0.012, 7.092, 11.203], [5.612, 6.841, 7.333], [10.018, 4.666, 8.596], [8.641, 2.972, 11.016], [10.037, 7.77, 15.789], [2.063, 1.444, 7.956], [8.888, 9.063, 10.338], [3.98, 1.221, 6.008], [5.26, 0.381, 6.578], [0.76, 6.857, 7.652], [5.217, 0.581, 8.179], [10.128, 4.132, 6.089], [8.543, 2.496, 7.312], [6.962, 6.324, 8.131], [1.515, 7.2, 6.245], [6.756, 0.891, 6.173], [4.861, 9.972, 9.287], [1.595, 6.843, 11.117], [9.942, 2.059, 10.897], [8.707, 6.898, 15.342], [9.312, 0.175, 6.011], [1.414, 5.997, 15.584], [6.548, 5.732, 9.62], [2.098, 6.009, 12.376], [3.102, 7.544, 6.459], [9.735, 0.704, 11.728], [3.16, 0.483, 15.308], [3.999, 10.431, 10.552], [6.275, 9.445, 9.898], [8.812, 5.627, 18.041], [1.501, 10.459, 10.217], [10.316, 1.658, 9.352], [6.881, 4.633, 12.115], [9.294, -0.034, 13.1], [1.259, 4.335, 6.05], [4.125, 8.691, 8.594], [1.715, 5.831, 9.84], [7.865, 5.227, 7.266], [2.407, 1.551, 6.326], [1.048, 7.434, 17.928], [1.079, 7.385, 16.333], [0.943, 5.465, 8.473], [9.067, 4.085, 7.344], [7.727, 9.164, 9.244], [7.688, 0.206, 13.396], [0.387, 9.993, 7.875], [9.154, 8.0, 11.497], [9.073, 6.879, 19.054], [1.448, 0.438, 5.63], [9.434, 8.829, 12.825], [1.324, 3.926, 13.897], [7.754, 7.709, 8.564], [0.687, 3.015, 11.436], [8.077, 10.421, 8.33], [6.572, 5.988, 11.283], [2.161, 4.672, 15.088], [0.643, 8.482, 5.693], [5.111, 9.277, 6.254], [0.287, 9.986, 6.252], [4.492, 8.036, 7.137], [2.027, 2.975, 5.592], [0.948, 0.635, 8.876], [1.867, 4.512, 7.553], [5.58, -0.123, 16.49], [8.254, 9.291, 22.908], [4.25, 0.275, 18.802], [4.373, 9.284, 24.394], [6.893, 8.209, 18.194], [9.238, 0.535, 20.133], [9.091, -0.172, 18.29], [0.351, 1.69, 19.354], [3.338, 3.967, 19.977], [7.76, 4.494, 18.551], [4.165, 7.702, 20.274], [0.419, 0.529, 24.004], [8.81, 3.654, 15.639], [7.138, 0.542, 22.624], [7.8, 5.757, 20.914], [7.014, 0.686, 19.491], [5.67, 0.537, 24.018], [6.563, 9.485, 14.816], [3.011, 5.775, 22.913], [2.979, 9.31, 20.716], [1.564, 9.277, 24.432], [5.466, 2.839, 20.144], [4.373, 5.778, 24.395], [3.231, 5.902, 20.758], [1.565, 5.774, 24.432], [2.585, 10.294, 12.73], [6.818, 5.79, 24.446], [1.568, 2.276, 24.431], [4.263, 4.489, 18.197], [4.423, 4.034, 22.43], [0.421, 7.528, 24.009], [4.419, 0.532, 22.432], [0.42, 4.027, 24.008], [2.11, 0.49, 19.592], [2.68, 2.32, 18.381], [4.376, 2.286, 24.387], [8.045, 10.078, 15.99], [3.642, 9.561, 16.82], [7.314, 7.624, 20.192], [9.973, 2.343, 16.616], [5.244, 0.692, 20.412], [3.966, 7.955, 18.186], [0.807, 3.208, 18.044], [9.666, 0.541, 22.421], [8.429, 9.208, 20.794], [9.67, 7.536, 22.425], [4.423, 7.527, 22.436], [9.623, 9.291, 24.379], [5.67, 4.037, 24.02], [8.256, 5.79, 22.913], [8.037, 6.218, 16.706], [7.141, 7.539, 22.628], [6.819, 2.288, 24.44], [6.816, 9.288, 24.437], [2.15, 8.448, 15.739], [7.142, 3.899, 20.348], [5.684, 6.432, 19.637], [1.892, 0.527, 22.616], [9.624, 5.785, 24.386], [8.353, 2.408, 20.78], [8.254, 2.291, 22.909], [3.009, 9.278, 22.915], [5.717, 9.003, 20.581], [7.154, 10.106, 17.795], [8.937, 3.035, 13.798], [9.668, 4.039, 22.424], [1.896, 7.526, 22.623], [7.141, 4.044, 22.629], [1.892, 4.027, 22.618], [1.981, -0.247, 17.752], [9.626, 2.287, 24.381], [5.672, 7.534, 24.022], [3.009, 2.279, 22.91], [5.443, 6.583, 17.431], [2.187, 3.641, 16.351], [9.47, 4.705, 12.324], [1.479, 4.384, 19.454], [4.121, 2.802, 16.931], [6.947, 3.148, 15.469], [9.144, 5.538, 14.568], [3.645, 5.028, 14.545], [-0.024, -0.04, 16.37], [0.504, 7.626, 19.997], [2.592, 3.636, 12.274], [3.072, 2.028, 20.802], [5.036, 10.184, 13.602], [6.747, 2.503, 13.234], [4.93, 8.125, 15.525], [10.32, 0.342, 14.229], [0.466, 9.76, 20.118], [3.901, 7.239, 13.638], [8.013, 6.845, 11.557], [10.038, 4.802, 17.406]]}, "run_times": ["melt and quench of 2 cells with the learned potential PET-MAD, 64 runs (164 atoms): 2,328 to 7,603 s each on 4 vCPUs (AMD EPYC, Intel Xeon).", "r²SCAN relaxation, 128 runs (164 atoms): 131 to 1,027 s each on 16 vCPUs (AMD EPYC, Intel Xeon).", "HSE06 single point, 4 runs (164 atoms): 417 to 1,067 s each on 16 vCPUs (AMD EPYC, Intel Xeon)."]}